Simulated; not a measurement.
{"formula": "CuAgZn", "space_group": "P4/nmm", "property": "optical response and colour of a metal", "method": {"name": "r²SCAN", "program": "dft", "known_error": "In our tests on 21 metals, its reflectance near 633 nm missed the measured one by 4 percentage points in the median, but by 19 to 28 in copper, TiN and AuAl₂, and in an earlier test by 38 in VN."}, "notes": ["The spectrum is that of independent particles, without local fields or spin–orbit coupling. The free electrons' damping isn't calculated, but taken as 0.1 eV. The transitions between bands are smeared by 0.1 eV, and their lifetimes, which would smooth peaks and dips, are left out.", "A reflectance is a flat surface's at normal incidence, and the colour is that of its mirror reflection in daylight. They and ε are means over polarisations. The film is free-standing and has that mean ε, and the sunlight is AM1.5G. The sphere is far smaller than the wavelength, and a value for a range is a mean over photon energy. The dip is the lowest clear local minimum from 390 to 750 nm, and its place is only rough.", "r²SCAN puts the filled d bands of Cu and Ag too high, so any transitions from them begin too low, in a true metal by some tenths of an eV.", "The lowest plasmon is taken as the first energy at which ε₁ rises through zero with an ε₂ under 2, or under 5 if that zero is sharp. The strongest peak of energy loss can lie far higher."], "structure": {"origin_choice": 2, "cell": {"a": 2.972, "c": 9.569}, "sites": [["Cu", "2c", 0.25, 0.25, 0.0702], ["Ag", "2c", 0.25, 0.25, 0.3948], ["Zn", "2c", 0.25, 0.25, 0.7873]], "relaxed_in": "r²SCAN", "starting_structure": "a calculated one from the Alexandria database"}, "values": {"unscreened_plasma_energy_of_free_electrons_eV": 8.69, "least_unscreened_plasma_energy_over_polarisations_eV": 7.66, "polarisation_of_plasmon_and_onset": "across c", "lowest_plasmon_eV": 2.85, "interband_onset_eV": null, "width_of_clear_window_above_plasmon_eV": 0.0, "reflectance_percent": {"450 nm": 52, "550 nm": 91, "633 nm": 94, "650 nm": 94}, "permittivity_at_633_nm": {"ε1": -19, "ε2": 3.1}, "dip_in_reflectance": {"wavelength_nm": 420, "reflectance_percent": 29}, "interband_ε2": {"0.5 eV": 49, "0.75 eV": 25, "1 eV": 19, "1.25 eV": 11, "1.5 eV": 7.6, "2 eV": 1.9, "3 eV": 5.1, "5 eV": 4.6}, "plasmonic_quality_−ε1/ε2_at_633_nm": 6.2, "colour_CIELAB": {"L*": 96, "a*": -9, "b*": 28, "C*": 29}, "sunlight_absorbed_by_an_opaque_piece_percent": 14, "daylight_through_a_10_nm_film_percent": 54, "width_of_hyperbolic_range_eV": 0.0, "absorption_of_a_small_sphere_in_water_um2_per_um3": {"400 to 700 nm": 35, "700 to 1350 nm": 0.87}, "mean_interband_ε2_from_800_to_2500_nm": 20}, "ground_state": {"method": "r²SCAN", "program": "dft", "energy_above_hull_meV_per_atom": 24, "magnetic_order": "none"}, "notes_on_the_results": {"notes": ["The free electrons' plasma energy is 8.69 eV (9.2 across c and 7.7 along c). The plasmon is given for light polarised across c, where the crystal conducts best. With the transitions between bands, the lowest plasmon lies at 2.85 eV, where that polarisation's ε₁ rises through zero and ε₂, with the free electrons' part, is 3.2. With such a loss a zero counts only if its width is under a fifth of its energy, and this one's width is 0.39 eV. By axis, the lowest plasmons are: 2.85 eV across c and none under 8 eV (a zero at 7.58 eV is too damped) along c.", "Up to 8 eV, the mean ε₂ of the transitions between bands has a local peak of 9.0 at 3.6 eV. For light polarised across c, the ε₂ of the transitions between bands is already over 1 at 0.3 eV, the lowest energy that is looked at, so no onset is given. But it falls under 1 higher up. Counting only energies below 5 eV, it stays there longest from 1.91 eV, and that stretch ends at 2.36 eV. It is over 1 at the plasmon, so no clear window, in which it would stay under 1, opens there.", "At 633 nm, depending on the polarisation, it reflects 95% across c and 91% along c, a contrast of 4 points.", "Between 0.5 and 5 eV, a small sphere of it in water absorbs with its most prominent peak at 2.66 eV, where its cross-section for each volume is 122 μm² per μm³ and ε is −3.5 + 1.8i for the polarisation that absorbs most. The sphere's plasmon needs ε₁ near −3.5 and a small ε₂.", "From 2.85 eV to 3.28 eV, ε₁ is negative for one polarisation and positive for another, and that is the widest of several such stretches. But to count as hyperbolic it has to be larger in size than ε₂ in both, and no such range is 0.05 eV wide. Within that stretch it comes nearest at 2.95 eV, where ε is 1.3 + 4.8i across c and −1.2 + 4.0i along c."]}, "run_times": {"this_property": ["r²SCAN single point with independent-particle optics (6 atoms, 726 k-points, 363-point k-mesh for the optics, 79 bands, k·p interpolation between the k-points): 51 s on 4 vCPUs (AMD EPYC)."]}}